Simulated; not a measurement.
{"formula": "Zr5Pb3Se", "space_group": "P6_3/mcm", "property": "surface energy and work function", "of": {"face": "(0 0 0 1)", "terminations": ["Zr2Se, with Zr3Pb3 at 1.53 Å beneath it as cut", "Zr3Pb3, with Zr2Se at 1.53 Å beneath it as cut"]}, "method": {"name": "r²SCAN on a slab", "program": "dft", "known_error": "In our r²SCAN tests, work functions were 0.2 eV too low on average and up to 0.7 (37 faces of 16 crystals), and five elements' mean surface energies within 21% of measurement; compounds' are untested."}, "notes": ["The surface stress is rough: in our test on one face of a metal, it went from 0.8 to 1.9 N/m with the mesh and the thickness.", "The cut breaks 18.2 Zr–Pb (3.08 to 3.27 Å), 12.2 Zr–Zr (3.06 to 3.61 Å) and 4.6 Zr–Se (2.74 Å) bonds per nm², besides 4.6 Pb–Pb (3.57 Å) and 1.5 Se–Se (3.06 Å) contacts, for the two new faces together.", "The slab's two sides differ, so its energy and stress are their means, and any pair of numbers is in the order of the terminations.", "The slab is bare and stoichiometric. A learned potential (PET-OMat) chose its cut and starting positions, from which r²SCAN relaxed it, with its middle held. A reconstruction may have been missed, and no other thickness was tried.", "The values leave out spin–orbit coupling."], "values": {"mean_surface_energy_J_per_m2": 1.32, "work_function_eV": [3.11, 3.79], "mean_tensile_surface_stress_averaged_over_directions_N_per_m": 1.1, "outer_atoms_move_out_from_slab_middle_A": [{"Zr": -0.23, "Se": 0.19}, {"Zr": -0.28, "Pb": 0.11}]}, "structure": {"cell": {"a": 8.714, "c": 6.119}, "sites": [["Zr", "4d", "1/3", "2/3", 0], ["Zr", "6g", 0.261, 0, 0.25], ["Pb", "6g", 0.605, 0, 0.25], ["Se", "2b", 0, 0, 0]], "relaxed_in": "r²SCAN", "starting_structure": "a calculated one from the Open Quantum Materials Database", "slab": {"atoms": 36, "thickness_A": 12.2, "surface_cell": {"a": 8.71, "b": 8.71, "gamma": 120.0}}}, "ground_state": {"method": "r²SCAN", "program": "dft", "energy_above_hull_meV_per_atom": 0, "magnetic_order": "none"}, "notes_on_the_results": {"notes": ["Another cut of this face gives 1.26 J/m²."]}, "run_times": {"this_property": ["The learned potential PET-OMat, first guess at the structure, which DFT may not use (18 atoms): 12 s on 4 vCPUs (Intel Xeon).", "The learned potential PET-OMat, screening and relaxations of candidate slabs, 4 runs: from 47 s (at most 112 atoms, 1 face) to 3.4 min (at most 112 atoms, 11 faces) on 16 vCPUs, summing to 6.0 min.", "r²SCAN relaxation in a fixed cell, 5 runs (cell with vacuum): from 32 s (36 atoms, 25 k-points, 4 steps) to 2.4 min (90 atoms, 12 k-points, 6 steps) on 16 vCPUs (AMD EPYC), summing to 7.2 min.", "r²SCAN single point, 9 runs: from 16 s (18 atoms, 539 k-points) to 3.5 min (90 atoms, 24 k-points, cell with vacuum) on 16 vCPUs (AMD EPYC), summing to 12 min.", "Together these used 6.7 vCPU-hours.", "These runs were for 5 cuts of its faces together."]}}